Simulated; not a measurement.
{"formula": "Sr2RhO3", "space_group": "Immm", "property": "a calculation that gave no result", "of": {"calculation": "a fit to the energies of spin orders", "settings": {"transition": "Néel"}}, "method": {"name": "a fit to the energies of spin orders, for the crystal as relaxed in r²SCAN", "program": "The DFT code for the ground state"}, "notes": ["The remaining notes are on the crystal's structure and ground state.", "r²SCAN can choose the wrong magnetic order, or give one to a crystal that really has none."], "caution": "The crystal's structure or ground state is in some doubt; see the notes after the results.", "structure": {"cell": {"a": 3.61, "b": 3.837, "c": 12.987}, "sites": [["Sr", "4i", 0, 0, 0.3511], ["Rh", "2a", 0, 0, 0], ["O", "2d", 0.5, 0, 0.5], ["O", "4i", 0, 0, 0.1609]], "relaxed_in": "r²SCAN", "starting_structure": "a calculated one from the Alexandria database"}, "ground_state": {"method": "r²SCAN", "program": "dft", "energy_above_hull_meV_per_atom": 14, "magnetic_order": "antiferromagnetic"}, "notes_on_the_results": {"notes": ["The calculation in r²SCAN gave no ordering temperature. The couplings were to be fitted to the energies of collinear orders. 16 runs were made, in cells of up to 24 atoms, of which 3 are left out, for moments that changed their sizes or directions. The k-meshes have 54 to 120 points. The order's distortion, which is averaged out of the structure, is left out of these runs too. It lowers the calculated order, so the model can understate that order's stability and its ordering temperature. That leaves too few to fix the couplings, so there are no values. Spins that turn over or change size with their order don't follow a Heisenberg model.", "The remaining notes are on the crystal's structure and ground state.", "In its magnetic order, a distortion shifts atoms by up to 0.02 Å, which is averaged out in the structure that is given.", "Without a U, the gap in r²SCAN of a compound with moments on an open d shell can be several times too narrow.", "The ground state leaves out spin–orbit coupling, which is strong on Rh, and can change or remove the moments, and with them the order and any gap."]}, "run_times": {"this_calculation": ["r²SCAN single point, 9 runs (24 atoms, spin-polarised): from 9 s (60 k-points) to 19 s (4×4×4 k-mesh) on 16 vCPUs (AMD EPYC), summing to 2.0 min.", "r²SCAN single point, 10 runs (12 atoms, spin-polarised): from 14 s (108 k-points) to 19 s (112 k-points) on 4 vCPUs (AMD EPYC), summing to 2.8 min.", "Together these used 44 vCPU-minutes."]}}